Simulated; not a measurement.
{"formula": "AlSb0.636As0.364", "space_group": "F-43m", "property": "random alloy", "of": {"alloy": "AlSb1-xAsx", "x": 0.364}, "method": {"name": "r²SCAN+rVV10 on a special quasirandom cell of 110 atoms, at 0 K and without the entropy of mixing; the gap is HSE06's without spin–orbit coupling, self-consistent on one k-point, plus what a dense mesh adds in the end members, and with degenerate band edges averaged", "program": "The DFT code, and icet 4.0 for the arrangement", "known_error": "In our tests on 14 alloys of tetrahedral semiconductors, the gap (with spin–orbit coupling, where that was calculated) was on average 0.2 eV narrower than the measured one (mostly at low temperature); outside the nitrides the bowing was on average 0.1 eV off, and usually too small; and six alloys' interaction parameters lay on average 0.03 eV from those fitted to phase diagrams, usually above."}, "notes": ["The distances are means over each shared site's 4 nearest atoms.", "The formation energy is relative to fcc Al, grey As and rhombohedral Sb.", "Our list of phases has no other structure of this formula, so none was compared.", "Coordinates of k are in the reciprocal axes of the conventional cell."], "values": {"band_gap_eV": 1.75, "band_gap_with_spin_orbit_eV": 1.59, "gap_type": "indirect", "valence_top_at": "Γ", "conduction_bottom_at": "near k = (0.89, 0, 0)", "bowing_at_this_x_eV": 0.65, "end_members_gaps_in_this_structure_eV": {"AlSb": 1.76, "AlAs": 2.15}, "mixing_energy_meV_per_atom": 25.0, "interaction_parameter_eV_per_shared_site": 0.216, "formation_energy_eV_per_atom": -0.347, "density_g_per_cm3": 4.1, "volume_Å3_per_atom": 26.67, "volume_above_vegards_law_percent": -0.2, "mean_nearest_neighbour_distances_Å": {"Al–Sb": 2.65, "Al–As": 2.49}}, "structure": {"cell": {"a": 5.975}, "sites": [["Al", "4a", 0, 0, 0], [{"Sb": 0.636, "As": 0.364}, "4c", 0.25, 0.25, 0.25]], "relaxed_in": "r²SCAN+rVV10", "starting_structure": "one between the relaxed AlSb and AlAs, both begun in the structure of AlSb, which is a measured one from the Crystallography Open Database"}, "ground_state": {"method": "r²SCAN+rVV10", "program": "dft", "energy_above_hull_meV_per_atom": 25}, "notes_on_the_results": {"notes": ["The gap with spin–orbit coupling is HSE06's, less the 0.16 eV that the coupling takes from r²SCAN+rVV10's gap in this cell.", "The structure is the supercell's average, in AlSb's symmetry, and the atoms lie up to 0.25 Å from its sites. A learned potential took the relaxation's first steps, and DFT finished it."]}, "run_times": {"this_property": ["r²SCAN+rVV10 single point, 7 runs (2 atoms): from 2 s (9×9×9 k-mesh) to 8 s (6×6×6 k-mesh, spin-polarised) on 4 vCPUs, summing to 33 s.", "r²SCAN+rVV10 relaxation, 2 runs (2 atoms, 6×6×6 k-mesh, 4 steps): 4 to 6 s each on 4 vCPUs.", "r²SCAN+rVV10 relaxation (110 atoms, 2×2×2 k-mesh, 4 steps): 26 min on 16 vCPUs (AMD EPYC).", "r²SCAN+rVV10 single point with band energies, 8 runs (2 atoms): from 1 s (6×6×6 k-mesh, bands at 52 k-points) to 3 s (55 k-points, bands at 5 k-points) on 4 vCPUs, summing to 15 s.", "r²SCAN+rVV10 single point with band energies (110 atoms, 1 k-point, bands at 8 k-points): 15 min on 16 vCPUs (AMD EPYC).", "r²SCAN+rVV10+SOC single point with band energies, 4 runs (2 atoms): from 6 s (55 k-points, bands at 5 k-points) to 14 s (5×5×5 k-mesh, bands at 9 k-points) on 4 vCPUs, summing to 38 s.", "r²SCAN+rVV10+SOC single point with band energies (110 atoms, 1 k-point, bands at 2 k-points): 38 min on 32 vCPUs (AMD EPYC).", "The learned potential PET-MAD, first guess at the structure, which DFT may not use (2 atoms): 12 s on 4 vCPUs (Intel Xeon).", "The learned potential PET-MAD, relaxations of the shaken end members, with the choice of their supercell (110 atoms): 40 s on 4 vCPUs (Intel Xeon).", "HSE06 single point with band energies, 4 runs (2 atoms, bands at 5 k-points): from 7 s (6×6×6 k-mesh) to 26 s (55 k-points) on 16 vCPUs, summing to 62 s.", "icet and the learned potential PET-MAD, search for a special quasirandom structure, and its relaxation to start DFT from (110 atoms): 34 s on 4 vCPUs (Intel Xeon).", "HSE06 single point with unfolded bands (110 atoms, 1 k-point, bands at 3 k-points): 15 min on 32 vCPUs (AMD EPYC).", "Together these used 39 vCPU-hours.", "Of these, the runs added for a random alloy's supercell used 39 vCPU-hours.", "Its runs, timed or not, include those on its pure end members."]}}